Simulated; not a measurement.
{"formula": "Ni3Ge0.25Ga0.75", "space_group": "Pm-3m", "property": "random alloy", "of": {"alloy": "Ni3Ge1-xGax", "x": 0.75}, "method": {"name": "r²SCAN on a special quasirandom cell of 64 atoms, at 0 K and without the entropy of mixing", "program": "The DFT code, and icet 4.0 for the arrangement", "known_error": "We have no test on such alloys, and in our tests on eight alloys of two metals, the mixing energy missed the measured or fitted one by 17 meV per atom on average, and by 48 in Cu–Au."}, "notes": ["In our tests on metals, r²SCAN made strong magnets' moments 14% too large on average, and gave moments to many that have no magnetic order, which can also shift a mixing energy.", "The cell holds only 4 Ge atoms, so it is a rough stand-in for a random alloy.", "The distances are means over each shared site's 12 nearest atoms.", "The formation energy is relative to ferromagnetic fcc Ni, α-Ga and diamond Ge."], "structure": {"cell": {"a": 3.538}, "sites": [["Ni", "3c", 0, 0.5, 0.5], [{"Ge": 0.25, "Ga": 0.75}, "1a", 0, 0, 0]], "relaxed_in": "r²SCAN", "starting_structure": "one between the relaxed Ni3Ge and Ni3Ga, both begun in the structure of Ni3Ge, which is a calculated one from the Materials Project"}, "values": {"mixing_energy_meV_per_atom": -0.1, "interaction_parameter_eV_per_shared_site": -0.003, "formation_energy_eV_per_atom": -0.27, "net_spin_moment_μB_per_atom": 0.21, "mean_sizes_of_spin_moments_in_atomic_spheres_μB": {"Ni": 0.33}, "density_g_per_cm3": 9.24, "volume_Å3_per_atom": 11.07, "volume_above_vegards_law_percent": 0.1, "mean_nearest_neighbour_distances_Å": {"Ni–Ge": 2.5, "Ni–Ga": 2.5}}, "ground_state": {"method": "r²SCAN", "program": "dft", "energy_above_hull_meV_per_atom": 0}, "notes_on_the_results": {"notes": ["The mixing energy takes the end members on the cell's own k-points, and would be −0.3 meV per atom with them on their usual meshes. In our tests on small cells of metals, the k-points left errors of up to 4 meV per atom in the mixing energy.", "The cell's spins were started in the ferromagnetic order that was found for Ni3Ga. No other start was tried, so a lower state may exist, and a real alloy's spins may be disordered. The mixing energy is taken from each end member's own lowest state, which for Ni3Ge has no moments.", "The structure is the supercell's average, in Ni3Ge's symmetry, and the atoms lie up to 0.02 Å from its sites. A learned potential took the relaxation's first steps, and DFT finished it.", "Another structure of this formula, one from Alexandria in space group P4/mmm, is level with the crystal, and has nearly the same volume."]}, "run_times": {"this_property": ["r²SCAN single point, 12 runs: from 3 s (4 atoms, 256 k-points, spin-polarised) to 24 s (8 atoms, 432 k-points, spin-polarised, light settings) on 4 vCPUs, summing to 96 s.", "r²SCAN relaxation (4 atoms, 864 k-points, spin-polarised, 5 steps): 27 s on 4 vCPUs (AMD EPYC 7571).", "r²SCAN relaxation (4 atoms, 4,394 k-points, spin-polarised, 4 steps): 8 s on 16 vCPUs (AMD EPYC).", "r²SCAN single point with band energies (4 atoms, 11×11×11 k-mesh, bands at 176 k-points): 5 s on 4 vCPUs (AMD EPYC).", "The learned potential PET-OMat, first guess at the structure, which DFT may not use (4 atoms): 10 s on 4 vCPUs (AMD EPYC).", "r²SCAN single point, 11 runs: from 6 s (4 atoms, 686 k-points, light settings) to 31 s (8 atoms, 432 k-points, spin-polarised, light settings) on 4 vCPUs (Intel Xeon), summing to 2.7 min.", "r²SCAN single point, 2 runs (spin-polarised): 14 s (16 atoms, 256 k-points, light settings) and 12 min (64 atoms, 5×5×5 k-mesh) on 16 vCPUs (Intel Xeon).", "r²SCAN relaxation, 2 runs (4 atoms): 12 s (864 k-points, spin-polarised, 5 steps) and 19 s (4,394 k-points, 6 steps) on 4 vCPUs (Intel Xeon).", "r²SCAN relaxation, 2 runs (spin-polarised, 4 steps): 17 s (4 atoms, 4,394 k-points) and 19 min (64 atoms, 60 k-points) on 16 vCPUs (Intel Xeon).", "r²SCAN single point with band energies (4 atoms, 4,394 k-points, bands at 176 k-points, spin-polarised): 21 s on 4 vCPUs (Intel Xeon).", "The learned potential PET-OMat, relaxations of the shaken end members, with the choice of their supercell (64 atoms): 21 s on 4 vCPUs (AMD EPYC).", "icet and the learned potential PET-OMat, search for a special quasirandom structure, and its relaxation to start DFT from (64 atoms): 13 s on 4 vCPUs (AMD EPYC).", "Together these used 8.8 vCPU-hours.", "Its runs, timed or not, include those on its pure end members."]}}